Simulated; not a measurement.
{"formula": "AgGa5Sn", "space_group": "P4/mmm", "property": "Bader charges", "method": {"name": "r²SCAN, with Bader's analysis of the density", "program": "our DFT code", "known_error": "In our tests on over 100 crystals, our DFT code's and VASP's mean charges of an element differed by 0.01 e in the median, and by about 0.3 e at most, in perchlorates, where our DFT code's match a calculation with all the electrons."}, "notes": ["A Bader charge is not an oxidation state: in a salt it's usually smaller, and in an alloy it also counts how the atoms share the space.", "Our own script averages the atoms' charges, and gives any maximum of the density on a bond between two like atoms of a non-metal or metalloid to those atoms.", "Electrons between the atoms, as in an electride, count as an atom's unless the density has a maximum there.", "The values leave out spin–orbit coupling.", "The remaining notes are on the crystal's structure and ground state.", "r²SCAN puts grey tin, the reference for Sn, about 0.1 eV per atom too far below white tin, the metal (against the real difference in Mehl et al., arXiv:2010.07168). So a metal's formation energy can be about 0.1 eV too high for each Sn atom, as our fit to measured intermetallics also finds, with a wide scatter. That changes its energy above the hull only where elemental Sn is a competing phase."], "structure": {"cell": {"a": 4.114, "c": 8.257}, "sites": [["Ag", "1a", 0, 0, 0], ["Ga", "1c", 0.5, 0.5, 0], ["Ga", "4i", 0, 0.5, 0.2442], ["Sn", "1d", 0.5, 0.5, 0.5]], "relaxed_in": "r²SCAN", "starting_structure": "a calculated one from the Alexandria database"}, "values": {"mean_charges_e": {"Ag": -0.25, "Ga": 0.02, "Sn": 0.13}, "mean_basin_volumes_Å3": {"Ag": 18.6, "Ga": 18.8, "Sn": 27.3}}, "ground_state": {"method": "r²SCAN", "program": "our DFT code", "energy_above_hull_meV_per_atom": 147, "magnetic_order": "none"}, "run_times": {"this_property": ["Our DFT code, r²SCAN single point with Bader charges (7 atoms, 600 k-points): 9 s on 4 vCPUs (AMD EPYC)."]}}